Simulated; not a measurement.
{"formula": "NaInSe2", "space_group": "R-3m", "property": "electric field gradients and quadrupole couplings", "method": {"name": "r²SCAN", "program": "dft", "known_error": "In our tests on 74 crystals, 83 quadrupole couplings of various elements lay typically 10% from the measured ones, and within 25% four times in five, though small ones can be far off."}, "notes": ["The gradients are for atoms at rest. Vzz is the tensor's principal value of largest size. A coupling is the size of eQVzz/h, for the isotope's tabulated quadrupole moment Q (Stone, IAEA, INDC(NDS)-0833, 2021).", "Spin–orbit coupling is left out, which can move the gradients at and beside In. In our tests it moved some heavy elements' by next to nothing, and Bi's in Bi₂Se₃ by over half.", "The remaining notes are on the crystal's structure and ground state.", "The gap in r²SCAN is typically 20 to 30% too narrow, by our tests."], "values": {"sites": {"Na": {"Vzz_1e21_V_per_m2": -0.179, "asymmetry": 0.0, "isotope": "23Na", "quadrupole_coupling_size_MHz": 0.45, "highest_NQR_line_MHz": 0.225}, "In": {"Vzz_1e21_V_per_m2": 0.65, "asymmetry": 0.0, "Vzz_axis": "along c", "isotope": "115In", "quadrupole_coupling_size_MHz": 12.2, "highest_NQR_line_MHz": 2.04}, "Se": {"Vzz_1e21_V_per_m2": -4.7, "asymmetry": 0.0}}}, "structure": {"cell": {"a": 3.997, "c": 20.886}, "sites": [["Na", "3a", 0, 0, 0], ["In", "3b", 0, 0, 0.5], ["Se", "6c", 0, 0, 0.2405]], "relaxed_in": "r²SCAN", "starting_structure": "a measured one from the Crystallography Open Database"}, "ground_state": {"method": "r²SCAN", "program": "dft", "energy_above_hull_meV_per_atom": 0, "magnetic_order": "none"}, "notes_on_the_results": {"notes": ["By Löwdin's projections, In's p orbital along the axis of Vzz holds 0.55 electrons, and the two across it 0.52 each on average. These counts move charge from anions to cations, so they compare only between sites with like neighbours, and to about 0.03 electron. In our tests an imbalance of under 0.2 electron followed the gradient poorly."]}, "run_times": {"this_property": ["r²SCAN single point with electric field gradients (4 atoms, 400 k-points): 5 s on 4 vCPUs (AMD EPYC).", "r²SCAN single point (4 atoms, 400 k-points): 6 s on 4 vCPUs (AMD EPYC).", "Together these used 44 vCPU-seconds."]}}